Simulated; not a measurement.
{"reaction": "Co(EtCp)2 + H2O → Co(EtCp)(OH) + EtCpH", "what": "Exchange of EtCp in bis(ethylcyclopentadienyl)cobalt with H2O, in the gas", "ligands": {"EtCp": "ethylcyclopentadienyl", "OH": "hydroxo"}, "about": "Each species is calculated as one uncharged molecule in vacuum, in its lowest form found, whatever its form in a real solid, liquid or vapour. Molecules are chosen to fill series, and some have never been made.", "series": ["Exchange of EtCp in M(EtCp)2 with H2O, in the gas", "Exchange of X in CoX2 with H2O, in the gas", "Exchange of EtCp in Co(EtCp)2 with a co-reactant, in the gas"], "method": {"program": "The DFT code, in Gaussian basis sets, with all electrons and scalar relativity (X2C).", "structures": "Shapes, conformers and spins were searched with the learned potential OrbMol-v2. The lowest few of each spin were then relaxed in PBE0-D3(BJ), which also gave the harmonic vibrations. That used x2c-TZVPPall on C and H, and the energies' basis on other atoms.", "energies": "Single points on those structures, each with a search for lower electronic states, in x2c-TZVPPall (quadruple zeta from K on) with added diffuse functions, and with no counterpoise correction. Open shells are unrestricted, and so is a singlet where that lowers it. Each species has the spin that is lowest in ωB97M-V, which is the main method. ωB97M(2) is a double hybrid. Its second-order term can fail badly for a partly filled d shell, above all in the first row.", "thermal_terms": "An ideal gas at 1 bar, of rigid rotors with PBE0-D3(BJ)'s unscaled harmonic vibrations. The entropy of modes under about 100 cm⁻¹ is damped by Grimme's formula. Only one conformer counts, so entropies and free energies of floppy molecules are rough. All the methods share these terms, and the spin–orbit shift.", "charges_and_bond_orders": "Intrinsic charges and spin populations come from the DFT code's own form of intrinsic atomic orbitals, and bond orders are Wiberg–Mayer indices in similar orbitals.", "spin_orbit_coupling": "Only degenerate radicals' first-order lowering is counted, from their PBE0 orbitals, or for a free atom from the DFT code's built-in PBE atom."}, "check_against_measurements": "This reaction counts as unchecked, as the check had too few cases like it. On 30 measured exchange enthalpies (nearly all the mean, per ligand, of replacing all of a centre's halides, methyls or hydrides with HF or water), ωB97M-V is off by a mean of 5 kJ/mol (11%), and passes the marks that were set beforehand.", "check_of_the_search": "Of 139 random reactions that were searched again, with 2.5 times the effort and other random starts, 0 of 263 species and 2 of 32 saddles came out over 4 kJ/mol lower. The largest fall in a barrier was 41 kJ/mol (13%). The reaction enthalpies moved by a mean of 0.1 kJ/mol (0.04%). That leaves out 1 whose repeat hadn't ended.", "doubts": ["Some of these results are doubtful; see the notes after them."], "products_less_reactants": {"enthalpy_at_298_K_kJ_per_mol": {"ωB97M-V": 96.5, "PBE0-D3(BJ)": 96.4, "r²SCAN-D4": 136.2, "ωB97M(2)": 236.1}, "agreement": "The 4 values agree on its sign. They span 140 kJ/mol, or 145% of ωB97M-V's.", "its_parts_kJ_per_mol": {"ωB97M-V electronic energy": 98.2, "spin–orbit shift": 0.0, "PBE0-D3(BJ) zero-point energy": 0.3, "heating to 298 K": -2.0}, "PBE0-D3(BJ)_entropy_at_298_K_J_per_mol_K": 76, "ωB97M-V_Gibbs_energy_at_1_bar_kJ_per_mol": {"298 K": 74, "500 K": 59, "700 K": 45}, "D3(BJ)_dispersion's_part_of_PBE0's_value_kJ_per_mol": 21.3}, "barrier": {"path": "One step, in the reactant's spin, in which one molecule of the co-reactant binds to the centre, and passes a hydrogen to the leaving ligand's donor atom. No other mechanism was searched, and one may be faster. No saddle in the product's spin was searched, nor the crossing to it, so the real rate may be higher or lower by powers of ten. Any complex of the two reactants isn't calculated here. Where a Lewis acid meets a base such as NH3 or H2O, the barrier from their complex can be higher by 100 kJ/mol or more.", "search": "It's the lowest found in 40 tries with the learned potential OrbMol-v2, refined in PBE0-D3(BJ). Only the potential's own saddle, which lies close by, was followed downhill to both sides.", "check_against_measurements": "This kind of step is unchecked, as the check had no such case. A check on 9 measured activation energies (of β-hydride elimination from alkyls of B, Al and Ga, and of the decay of SiH4, Si2H6 and GeH4) missed its marks, as only 5 gave a saddle in PBE0. With ωB97M-V added for such saddles, 9 of the same cases give one, and ωB97M-V is off by a mean of 10 kJ/mol (6.3%), and most on Si2H6, whose saddle lies under its products. Its changes between like molecules are 83% off, and too few are clear for a verdict.", "notes": ["The saddle is a doublet, and leads to products of that spin or to their complex. Reaching the quartet product needs a change of spin, and a saddle in that spin may lie lower."], "from_the_separate_reactants_to_the_saddle_without_tunnelling": {"enthalpy_at_298_K_kJ_per_mol": {"ωB97M-V": 115.6, "PBE0-D3(BJ)": 104.0, "r²SCAN-D4": 94.0, "ωB97M(2)": 161.9}, "agreement": "The 4 values agree on its sign. They span 68 kJ/mol, or 59% of ωB97M-V's.", "its_parts_kJ_per_mol": {"ωB97M-V electronic energy": 123.6, "spin–orbit shift": 0.0, "PBE0-D3(BJ) zero-point energy": -3.6, "heating to 298 K": -4.4}, "PBE0-D3(BJ)_entropy_at_298_K_J_per_mol_K": -138, "ωB97M-V_Gibbs_energy_at_1_bar_kJ_per_mol": {"298 K": 157, "500 K": 187, "700 K": 218}, "D3(BJ)_dispersion's_part_of_PBE0's_value_kJ_per_mol": -4.3}, "saddle_in_PBE0-D3(BJ)": {"imaginary_wavenumber_cm⁻¹": 1110, "breaking": [{"bond": "O–H", "length_Å": 1.327, "order": 0.33}, {"bond": "Co–C", "length_Å": 3.037, "order": 0.02}], "forming": [{"bond": "C–H", "length_Å": 1.303, "order": 0.48}, {"bond": "Co–O", "length_Å": 1.881, "order": 0.44}], "moving_hydrogen's_intrinsic_charge_e": 0.29, "centre's_intrinsic_charge_e": 0.99, "atoms_Å": "Co 0.000 0.000 0.000; C -1.269 -0.947 2.592; C -2.561 -1.150 1.955; C -3.868 -0.714 2.527; C -3.962 0.793 2.746; C -2.350 -1.663 0.706; C -0.943 -1.909 0.527; C -0.287 -1.533 1.701; H -1.134 -0.928 3.668; H -4.033 -1.225 3.482; H -4.669 -1.039 1.859; H -4.942 1.068 3.140; H -3.205 1.134 3.456; H -3.797 1.331 1.812; H -3.112 -1.833 -0.042; H -0.525 -2.518 -0.260; H 0.742 -1.743 1.954; C 0.274 -0.395 -2.045; C 0.177 0.993 -1.829; C -0.851 1.933 -2.369; C -2.266 1.376 -2.340; C 1.245 1.346 -0.939; C 2.016 0.200 -0.644; C 1.373 -0.887 -1.278; H -0.400 -0.998 -2.633; H -0.812 2.858 -1.789; H -0.580 2.206 -3.395; H -2.558 1.130 -1.318; H -2.349 0.468 -2.941; H -2.978 2.101 -2.738; H 1.419 2.342 -0.559; H 2.881 0.150 -0.003; H 1.673 -1.922 -1.209; O -0.852 1.169 1.203; H -1.109 0.265 2.139; H -0.287 1.874 1.520"}}, "rates": {"method": "Transition-state theory for this one path, with no tunnelling or recrossing, for a free precursor molecule in 100 Pa of the co-reactant. It's capped where the step or its reverse would outrun the collisions of hard spheres 5 Å across. Where the two bind by over about 90 kJ/mol, most of the precursor can be held as their complex, and reacts more slowly than this. No saddle in the product's spin was searched, nor the crossing to it, so the real rate may be higher or lower by powers of ten. It's the forward rate alone, in the high-pressure limit, so a small molecule at a reactor's pressure can be far slower, and a surface far faster. The rates aren't checked against measurements, and an error of 10 kJ/mol changes one 8-fold at 300 °C. The methods share their entropies, whose error can be tenfold too, and isn't in the spread.", "200 °C": {"log10_of_the_rate_per_s": {"ωB97M-V": -10.2, "PBE0-D3(BJ)": -9.0, "r²SCAN-D4": -7.9, "ωB97M(2)": -15.4}, "spread_across_methods_in_powers_of_ten": 7.6, "in_ωB97M-V": {"set_by": "the saddle", "ΔH_kJ_per_mol": 115, "log10_of_the_prefactor_of_exp(−ΔH/RT)_per_s": 2.5}}, "300 °C": {"log10_of_the_rate_per_s": {"ωB97M-V": -8.0, "PBE0-D3(BJ)": -7.0, "r²SCAN-D4": -6.1, "ωB97M(2)": -12.2}, "spread_across_methods_in_powers_of_ten": 6.2, "in_ωB97M-V": {"set_by": "the saddle", "ΔH_kJ_per_mol": 116, "log10_of_the_prefactor_of_exp(−ΔH/RT)_per_s": 2.5}}, "400 °C": {"log10_of_the_rate_per_s": {"ωB97M-V": -6.5, "PBE0-D3(BJ)": -5.6, "r²SCAN-D4": -4.8, "ωB97M(2)": -10.1}, "spread_across_methods_in_powers_of_ten": 5.3, "in_ωB97M-V": {"set_by": "the saddle", "ΔH_kJ_per_mol": 117, "log10_of_the_prefactor_of_exp(−ΔH/RT)_per_s": 2.6}}}, "species": [{"species": "Co(EtCp)2", "name": "bis(ethylcyclopentadienyl)cobalt", "formula": "C14H18Co", "spin": "doublet", "⟨S²⟩_in_ωB97M-V": 0.77, "spins_tried": ["doublet", "quartet"], "electronic_energies_of_other_low_spins_over_this_one_kJ_per_mol": {"quartet": {"ωB97M-V": 18.5, "PBE0-D3(BJ)": 21.3, "r²SCAN-D4": 62.9, "ωB97M(2)": 144.6}}, "starts_relaxed": {"by the learned potential": 90, "by DFT, until clearly higher": 4}, "in_PBE0-D3(BJ)": {"bonds_to_the_centre": [{"ligand": "EtCp", "count": 2, "binds": "by 5 of its 5 possible donor atoms", "distances_Å": {"Co–C": [2.072, 2.088, 2.104, 2.121, 2.134]}, "sum_of_those_bonds'_orders": 1.22, "ligand's_intrinsic_charge_e": -0.46}], "angles_degrees": {"EtCp–Co–EtCp": [179]}, "centre's_charge_e": {"intrinsic": 0.92, "Bader": 0.74}, "centre's_intrinsic_spin_population": 0.9, "dipole_moment_D": 0.59, "highest_filled_level_eV": -4.26, "orbital_gap_eV": 3.22, "zero_point_energy_kJ_per_mol": 736.6, "entropy_at_298_K_J_per_mol_K": 504, "strongest_harmonic_infrared_bands_[cm⁻¹,km/mol]": [[809, 130], [1055, 24], [3032, 50], [3053, 45], [3128, 108]], "atoms_Å": "Co 0.000 0.000 0.000; C 0.331 -1.594 1.360; C -0.341 -0.499 1.999; C 0.154 0.222 3.211; C -0.480 1.583 3.436; C -1.603 -0.340 1.367; C -1.646 -1.228 0.272; C -0.461 -2.032 0.293; H 1.306 -1.969 1.630; H 1.241 0.323 3.144; H -0.030 -0.412 4.086; H -0.051 2.073 4.311; H -0.329 2.232 2.572; H -1.556 1.497 3.601; H -2.345 0.404 1.609; H -2.449 -1.312 -0.444; H -0.212 -2.806 -0.415; C 0.260 2.055 -0.461; C 1.519 1.418 -0.205; C 2.503 1.850 0.835; C 3.529 0.794 1.207; C 1.711 0.425 -1.201; C 0.532 0.358 -1.970; C -0.353 1.397 -1.534; H -0.159 2.864 0.117; H 3.020 2.743 0.467; H 1.958 2.171 1.727; H 4.150 0.525 0.351; H 3.042 -0.116 1.561; H 4.192 1.156 1.994; H 2.559 -0.236 -1.284; H 0.336 -0.336 -2.773; H -1.333 1.602 -1.937"}}, {"species": "H2O", "name": "water", "formula": "H2O", "smiles": "O", "spin": "singlet"}, {"species": "Co(EtCp)(OH)", "name": "(ethylcyclopentadienyl)(hydroxo)cobalt", "formula": "C7H10CoO", "spin": "quartet", "⟨S²⟩_in_ωB97M-V": 3.765, "spins_tried": ["doublet", "quartet"], "electronic_energies_of_other_low_spins_over_this_one_kJ_per_mol": {"broken-symmetry doublet (a mixture of spins, with ⟨S²⟩ = 1.13 in ωB97M-V)": {"ωB97M-V": 58.3, "PBE0-D3(BJ)": 53.9, "r²SCAN-D4": 25.7, "ωB97M(2)": 2.4}}, "starts_relaxed": {"by the learned potential": 78, "by DFT, until clearly higher": 6}, "in_PBE0-D3(BJ)": {"bonds_to_the_centre": [{"ligand": "EtCp", "count": 1, "binds": "by 5 of its 5 possible donor atoms", "distances_Å": {"Co–C": [2.137, 2.181, 2.189, 2.261, 2.284]}, "sum_of_those_bonds'_orders": 0.84, "ligand's_intrinsic_charge_e": -0.63}, {"ligand": "OH", "count": 1, "distances_Å": {"Co–O": 1.782}, "bond_order": 0.68, "relaxed_force_constant_N_per_m": 317, "ligand's_intrinsic_charge_e": -0.62}], "angles_degrees": {"EtCp–Co–O": [161]}, "centre's_charge_e": {"intrinsic": 1.25, "Bader": 1.09}, "centre's_intrinsic_spin_population": 2.59, "dipole_moment_D": 2.04, "highest_filled_level_eV": -6.2, "orbital_gap_eV": 4.32, "zero_point_energy_kJ_per_mol": 401.3, "entropy_at_298_K_J_per_mol_K": 430, "strongest_harmonic_infrared_bands_[cm⁻¹,km/mol]": [[251, 60], [587, 212], [818, 82], [3126, 60], [3952, 56]], "atoms_Å": "Co 0.000 0.000 0.000; C -1.450 0.883 -1.494; C -0.721 -0.131 -2.163; C 0.122 0.031 -3.387; C 1.124 1.174 -3.306; C -0.939 -1.338 -1.456; C -1.810 -1.077 -0.362; C -2.124 0.306 -0.391; H -1.475 1.927 -1.767; H 0.649 -0.908 -3.575; H -0.536 0.187 -4.249; H 1.823 1.018 -2.482; H 0.623 2.130 -3.141; H 1.699 1.257 -4.230; H -0.520 -2.298 -1.718; H -2.188 -1.804 0.340; H -2.765 0.828 0.304; O 1.498 0.656 0.710; H 1.983 1.391 0.342"}}, {"species": "EtCpH", "name": "1-ethylcyclopentadiene", "formula": "C7H10", "smiles": "CCC1=CC=CC1", "spin": "singlet"}], "notes_on_the_results": {"doubts": ["The reaction energy by ωB97M(2) lies 100 kJ/mol outside the range of ωB97M-V, PBE0-D3(BJ) and r²SCAN-D4. Either side may be wrong, as where one determinant describes a species badly.", "The barrier by ωB97M(2) lies 46 kJ/mol outside the range of ωB97M-V, PBE0-D3(BJ) and r²SCAN-D4. Either side may be wrong, as where one determinant describes a species badly.", "In ωB97M-V the quartet of Co(EtCp)2 is only 18 kJ/mol higher, which is too little to be sure of its spin."]}, "run_times": ["search over shapes, conformers and spins, with the learned potential OrbMol-v2, 4 runs (3 to 33 atoms): 13 to 649 s each on 4 vCPUs (AMD EPYC).", "PBE0-D3(BJ) relaxations and vibrations, in the DFT code (33 atoms): 2,020 s on 16 vCPUs (AMD EPYC).", "single points in four functionals, with PBE0's charges and bond orders, in the DFT code, 3 runs (33 to 36 atoms): 584 to 733 s each on 16 vCPUs (AMD EPYC).", "PBE0-D3(BJ) relaxations and vibrations, in the DFT code (3 atoms): 7 s on 4 vCPUs (AMD EPYC).", "single points in four functionals, with PBE0's charges and bond orders, in the DFT code (3 atoms): 13 s on 4 vCPUs (AMD EPYC).", "PBE0-D3(BJ) relaxations and vibrations, in the DFT code, 2 runs (17 to 19 atoms): 26 to 2,992 s each on 8 vCPUs (AMD EPYC).", "single points in four functionals, with PBE0's charges and bond orders, in the DFT code, 3 runs (17 to 19 atoms): 40 to 722 s each on 8 vCPUs (AMD EPYC).", "search for the saddle point, with the learned potential OrbMol-v2 (36 atoms): 1,683 s on 4 vCPUs (AMD EPYC).", "PBE0-D3(BJ) saddle search and vibrations, in the DFT code (36 atoms): 806 s on 16 vCPUs (AMD EPYC)."]}